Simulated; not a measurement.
{"formula": "Y2Mg", "space_group": "P4/mmm", "property": "Bader charges", "method": {"name": "r²SCAN, with Bader's analysis of the density", "program": "our DFT code", "known_error": "In our tests on over 100 crystals, our DFT code's and VASP's mean charges of an element differed by 0.01 e in the median, and by about 0.3 e at most, in perchlorates, where our DFT code's match a calculation with all the electrons."}, "notes": ["Sites are numbered by element in the order of the structure's list, and are given only where an element's atoms differ by 0.05 e or more.", "A Bader charge is not an oxidation state: in a salt it's usually smaller, and in an alloy it also counts how the atoms share the space.", "Our own script averages the atoms' charges, and gives any maximum of the density on a bond between two like atoms of a non-metal or metalloid to those atoms.", "Electrons between the atoms, as in an electride, count as an atom's unless the density has a maximum there.", "The remaining notes are on the crystal's structure and ground state.", "r²SCAN can give a metal moments that are too large, or that the real one lacks, and can choose the wrong order."], "caution": "The crystal's structure or ground state is in some doubt; see the notes after the results.", "values": {"mean_charges_e": {"Y": 0.58, "Mg": -0.99}, "charges_of_unlike_sites_e": {"Y1": 0.96, "Y2": 0.31, "Y3": 0.52}, "mean_basin_volumes_Å3": {"Y": 27.9, "Mg": 31.8}, "electrons_outside_the_atoms_per_formula_unit": 0.17}, "structure": {"cell": {"a": 3.785, "c": 12.462}, "sites": [["Y", "1a", 0, 0, 0], ["Y", "1d", 0.5, 0.5, 0.5], ["Y", "2g", 0, 0, 0.3116], ["Mg", "2h", 0.5, 0.5, 0.1548]], "relaxed_in": "r²SCAN", "starting_structure": "a calculated one from the Alexandria database"}, "ground_state": {"method": "r²SCAN", "program": "our DFT code", "energy_above_hull_meV_per_atom": 17, "magnetic_order": "ferrimagnetic", "kind_of_order_is_decided_in_this_method": false}, "notes_on_the_results": {"notes": ["The density has maxima away from the nuclei, whose 0.17 electrons per formula unit belong to no atom.", "The remaining notes are on the crystal's structure and ground state.", "Another structure of this formula, one from the Materials Project in space group Cmcm, lies 8 meV per atom below the crystal.", "The magnetic order is undecided, since most of the net moment is that of Y spins, alone or in chains or layers, on which the other spins' couplings largely cancel, and no order was obtained that differs only in that these alternate.", "In its magnetic order, a distortion shifts atoms by up to 0.02 Å, which is averaged out in the structure that is given."]}, "run_times": {"this_property": ["Our DFT code, r²SCAN single point with Bader charges, 2 runs (6 atoms, 800 k-points, spin-polarised): 2.4 to 4.7 min each on 4 vCPUs (AMD EPYC)."]}}